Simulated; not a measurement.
{"formula": "Ti4AgIn5", "space_group": "P4/mmm", "property": "a calculation that gave no result", "of": {"calculation": "a slab", "settings": {"faces": 3, "most_electrons": 2100, "hybrid_electrons": 1200, "states": true, "thickness": 12, "hybrid": false}, "face": "(1 0 0)", "cut": "1 of 2"}, "method": {"name": "a slab, for the crystal as relaxed in r²SCAN", "program": "dft"}, "caution": "The crystal's structure or ground state is in some doubt; see the notes after the results.", "structure": {"cell": {"a": 3.004, "c": 21.314}, "sites": [["Ti", "2g", 0, 0, 0.1996], ["Ti", "2g", 0, 0, 0.3994], ["Ag", "1a", 0, 0, 0], ["In", "1d", 0.5, 0.5, 0.5], ["In", "2h", 0.5, 0.5, 0.101], ["In", "2h", 0.5, 0.5, 0.2998]], "relaxed_in": "r²SCAN", "starting_structure": "a calculated one from the Alexandria database"}, "ground_state": {"method": "r²SCAN", "program": "dft", "energy_above_hull_meV_per_atom": 27, "magnetic_order": "antiferromagnetic"}, "notes_on_the_results": {"notes": ["The slab of (1 0 0) gave no values. A run needed more time or memory than it was given.", "The remaining notes are on the crystal's structure and ground state.", "Only some starts reach its moments, and DFT often gives such a metal moments that the real one lacks, so this one's may not be real."]}, "run_times": {"this_calculation": ["The learned potential PET-OMat, first guess at the structure, which DFT may not use (20 atoms): 6 s on 4 vCPUs (AMD EPYC).", "The learned potential PET-OMat, screening and relaxations of candidate slabs, 5 runs: from 9 s (at most 96 atoms) to 2.0 min (at most 96 atoms, 7 faces) on 16 vCPUs, summing to 4.7 min.", "r²SCAN relaxation in a fixed cell, 4 runs (spin-polarised, cell with vacuum): from 27 s (20 atoms, 81 k-points, 4 steps) to 20 min (80 atoms, 12 k-points, 6 steps) on 16 vCPUs (Intel Xeon), summing to 31 min.", "r²SCAN relaxation in a fixed cell (80 atoms, 12 k-points, spin-polarised, cell with vacuum, 5 steps): 7.0 min on 32 vCPUs (Intel Xeon).", "r²SCAN single point, 8 runs (spin-polarised): from 69 s (20 atoms, 169 k-points, cell with vacuum) to 22 min (80 atoms, 27 k-points, cell with vacuum) on 16 vCPUs, summing to 60 min.", "r²SCAN single point, with its SCF unconverged, 2 runs (80 atoms, 27 k-points, spin-polarised, cell with vacuum): 2.8 to 5.3 h each on 32 vCPUs (Intel Xeon).", "r²SCAN single point, out of memory (80 atoms, 27 k-points, spin-polarised, cell with vacuum): 5 s on 32 vCPUs (Intel Xeon).", "Together these used 291 vCPU-hours."]}}